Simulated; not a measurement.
{"formula": "Hf2In5", "space_group": "P4/mbm", "property": "a calculation that gave no result", "of": {"calculation": "the Boltzmann equation for a metal", "settings": {"spin-orbit": true, "functional": "PBEsol"}}, "method": {"name": "An attempt at harmonic phonons and their coupling to the electrons by linear response in PBEsol, with spin–orbit coupling, and then at the Boltzmann equation", "program": "dft"}, "structure": {"cell": {"a": 10.319, "c": 3.056}, "sites": [["Hf", "4g", 0.18, 0.68, 0], ["In", "2c", 0, 0.5, 0.5], ["In", "8j", 0.0618, 0.2088, 0.5]], "relaxed_in": "r²SCAN", "starting_structure": "a calculated one from the Materials Project"}, "ground_state": {"method": "r²SCAN", "program": "dft", "energy_above_hull_meV_per_atom": 0, "magnetic_order": "none"}, "notes_on_the_results": {"notes": ["No value is given. The calculation needed more memory than a run is given here. For the linear response, the crystal was first relaxed again in PBEsol, where its volume is 2.7% smaller. The second relaxation has no spin–orbit coupling."]}, "run_times": {"this_calculation": ["PBEsol single point, 2 runs (14 atoms): 11 s (32 k-points) and 28 s (288 k-points) on 4 vCPUs (Intel Xeon).", "PBEsol relaxation (14 atoms, 112 k-points, 5 steps): 27 s on 4 vCPUs (Intel Xeon 6975P-C).", "PBEsol+SOC DFPT electron–phonon coupling with its ground state, Boltzmann resistivity and Eliashberg equations, out of memory (14 atoms, 108 k-points, 4-point q-mesh): 9.0 h on 60 vCPUs (Intel Xeon).", "PBEsol+SOC DFPT electron–phonon coupling with its ground state, Boltzmann resistivity and Eliashberg equations, out of memory (14 atoms, 108 k-points, 4-point q-mesh): 13 h on 60 vCPUs (Intel Xeon).", "Together these used 1289 vCPU-hours."]}}